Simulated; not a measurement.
{"formula": "K2HgSn", "space_group": "Cmcm", "property": "effective masses", "method": {"name": "r²SCAN without spin–orbit coupling or phonons, as the bare bands' conductivity masses, averaged over each edge's carriers at 300 K", "program": "The DFT code and BoltzTraP2 26.3.1"}, "notes": ["A carrier's mass is the harmonic mean over directions.", "The distance to the next band is the least at one k-point, among the states within 0.1 eV of the edge.", "Coordinates of k are in the reciprocal axes of the conventional cell."], "caution": "Some of these results are doubtful; see the notes after them.", "structure": {"cell": {"a": 10.872, "b": 8.327, "c": 6.649}, "sites": [["K", "8g", 0.1717, 0.3472, 0.25], ["Hg", "4a", 0, 0, 0], ["Sn", "4c", 0, 0.7328, 0.25]], "relaxed_in": "r²SCAN", "starting_structure": "a calculated one from the Alexandria database"}, "values": {"electron_mass_mₑ": 0.64, "electron_masses_by_direction_mₑ": {"along c": 0.49, "along a": 0.51, "along b": 1.4}, "electron_density_of_states_mass_mₑ": 0.78, "effective_density_of_conduction_states_at_300_K_per_cm3": 1.7e+19, "conduction_bottom_at": "Γ", "distance_to_the_next_conduction_band_eV": 0.66, "hole_mass_mₑ": 0.66, "hole_masses_by_direction_mₑ": {"along a": 0.4, "along c": 0.61, "along b": 2.2}, "hole_density_of_states_mass_mₑ": 0.75, "effective_density_of_valence_states_at_300_K_per_cm3": 1.6e+19, "valence_top_at": "zone-boundary point k = (1, 0, 0)", "distance_to_the_next_valence_band_eV": 0.65}, "ground_state": {"method": "r²SCAN", "program": "dft", "energy_above_hull_meV_per_atom": 0, "magnetic_order": "none"}, "notes_on_the_results": {"notes": ["The gap of these bands, 0.14 eV, is well under HSE06's with spin–orbit coupling, 0.26, so their edges may be other states than the real ones, or have other shapes.", "The remaining notes are on the crystal's structure and ground state.", "In r²SCAN, a gap as narrow as this crystal's is often half the real one, or less."], "on_the_method": {"known_error": "These bands' gap is far from HSE06's, which our tests don't cover, and a light band's mass can then be off by a factor of two or more."}}, "run_times": {"this_property": ["r²SCAN single point with band energies (8 atoms, 105 k-points, bands at 39 k-points): 18 s on 4 vCPUs (AMD EPYC).", "r²SCAN single point with band energies, 5 runs (8 atoms, 105 k-points): from 11 s (bands at 198 k-points) to 20 s (bands at 252 k-points) on 16 vCPUs (AMD EPYC), summing to 77 s.", "BoltzTraP2, band interpolation and Boltzmann transport (8 atoms, 3 bands, 678 irreducible k-points): 13 s on 4 vCPUs (AMD EPYC).", "Together these used 23 vCPU-minutes."]}}